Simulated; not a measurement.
{"formula": "Sr3CaIr2O9", "space_group": "P2_1/c", "property": "surface energy and work function", "of": {"face": "(1 0 0)", "terminations": ["O, with Sr at 0.14 Å, O at 0.30 Å, O at 0.61 Å, Ir at 1.39 Å, O at 2.13 Å and SrO at 2.47 Å beneath it as cut", "Ca, with O at 1.02 Å and Sr at 1.16 Å beneath it as cut"]}, "method": {"name": "r²SCAN on a slab", "program": "dft", "known_error": "In our r²SCAN tests on four faces of Fe and Ni, work functions were 0.25 to 1.0 eV too low, and Fe's mean surface energy matched measurement; other magnets' are untested."}, "notes": ["The slab was started in the crystal's magnetic order, and no other was tried at the face.", "The surface stress is rough: in our test on one face of a metal, it went from 0.8 to 1.9 N/m with the mesh and the thickness.", "The moments are sizes, for each element's outermost atoms, however deep those lie. Each is within a sphere whose radius is about 0.4 of its atom's shortest bond, so a change in that bond at the face changes the value by that alone.", "The cut breaks 14.2 Sr–O (2.56 to 2.88 Å) and 10.6 Ca–O (2.23 to 2.24 Å) bonds per nm², for the two new faces together.", "The slab's two sides differ, so its energy and stress are their means, and any pair of numbers is in the order of the terminations.", "The slab is bare and stoichiometric. A learned potential (PET-OMat) chose its cut and starting positions, from which r²SCAN relaxed it, with its middle held. A reconstruction may have been missed, and no other thickness was tried.", "The values leave out spin–orbit coupling.", "The remaining notes are on the crystal's structure and ground state.", "Without a U, r²SCAN can turn an insulating oxide or halide with moments into a metal.", "The magnetic orders were compared without spin–orbit coupling, which is strong on Ir, and can change which is lowest.", "r²SCAN can give a metal moments that are too large, or that the real one lacks, and can choose the wrong order."], "caution": "The crystal's structure or ground state is in some doubt; see the notes after the results.", "values": {"mean_surface_energy_J_per_m2": 1.39, "work_function_eV": [4.04, 1.89], "mean_tensile_surface_stress_averaged_over_directions_N_per_m": 0.6, "outer_atoms_move_out_from_slab_middle_A": [{"O": -0.13}, {"Ca": -0.1}], "moment_within_spheres_of_topmost_atoms_μB": [{"Ir": 0.95}, {"Ir": 0.56}], "their_moment_within_spheres_in_the_crystal_μB": [{"Ir": 0.82}, {"Ir": 0.82}]}, "structure": {"cell": {"a": 13.998, "b": 5.72, "c": 9.877, "beta": 89.95}, "sites": [["Sr", "4e", 0.0789, 0.034, 0.6686], ["Sr", "4e", 0.2521, 0.5342, 0.496], ["Sr", "4e", 0.4168, 0.0318, 0.3339], ["Ca", "2a", 0, 0, 0], ["Ca", "2b", 0.5, 0, 0], ["Ir", "4e", 0.1717, 0.5013, 0.8315], ["Ir", "4e", 0.3276, 0.0024, 0.665], ["O", "4e", 0.0712, 0.1971, 0.3986], ["O", "4e", 0.0947, 0.7308, 0.3744], ["O", "4e", 0.1147, 0.0125, 0.1559], ["O", "4e", 0.2255, 0.512, 0.0221], ["O", "4e", 0.2497, 0.2158, 0.7852], ["O", "4e", 0.2749, 0.7148, 0.7605], ["O", "4e", 0.3832, 0.2321, 0.0774], ["O", "4e", 0.4056, 0.6983, 0.0548], ["O", "4e", 0.4272, 0.0117, 0.799]], "relaxed_in": "r²SCAN", "starting_structure": "a measured one from the Crystallography Open Database", "slab": {"atoms": 60, "thickness_A": 14.0, "surface_cell": {"a": 5.72, "b": 9.88, "gamma": 90.0}}}, "ground_state": {"method": "r²SCAN", "program": "dft", "energy_above_hull_meV_per_atom": 6, "magnetic_order": "ferromagnetic", "kind_of_order_is_decided_in_this_method": false}, "notes_on_the_results": {"notes": ["Another cut of this face gives 1.29 J/m².", "Another cut of this face gives 1.33 J/m².", "The remaining notes are on the crystal's structure and ground state.", "The magnetic order is undecided, since the lowest states are too close to rank with confidence.", "By the formula's charges, its Ir has four 5d electrons, and in an octahedron spin–orbit coupling usually leaves such an ion with no moment (J = 0). So the real crystal may well have no moments on Ir, and no order of them. In our tests K₂OsBr₆ and Ba₂YIrO₆ kept their moments even with the coupling, though both are really non-magnetic (Warzanowski et al., doi:10.1103/PhysRevB.108.125120, 2023; and Hammerath et al., arXiv:1707.06027, 2017)."]}, "run_times": {"this_property": ["The learned potential PET-OMat, first guess at the structure, which DFT may not use (60 atoms): 13 s on 4 vCPUs (AMD EPYC).", "The learned potential PET-OMat, screening and relaxations of candidate slabs, 5 runs: from 11 s (at most 96 atoms) to 11 min (at most 164 atoms, 7 faces) on 16 vCPUs, summing to 17 min.", "r²SCAN relaxation in a fixed cell, 2 runs (120 atoms, 21 k-points, spin-polarised, cell with vacuum): 12 min (7 steps) and 48 min (14 steps) on 32 vCPUs.", "r²SCAN relaxation in a fixed cell, 5 runs (spin-polarised, cell with vacuum): from 3.0 min (60 atoms, 28 k-points, 6 steps) to 17 min (120 atoms, 21 k-points, 9 steps) on 16 vCPUs, summing to 47 min.", "r²SCAN single point, 2 runs (120 atoms, 40 k-points, spin-polarised, cell with vacuum): 18 to 20 min each on 32 vCPUs (Intel Xeon).", "r²SCAN single point, 8 runs (spin-polarised): from 3.4 min (60 atoms, 300 k-points) to 16 min (120 atoms, 40 k-points, cell with vacuum) on 16 vCPUs, summing to 60 min.", "Together these used 85 vCPU-hours.", "These runs were for 7 cuts of its faces together."]}}